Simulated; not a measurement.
{"formula": "YSc2S2", "space_group": "R-3m", "property": "magnetic moments under pressure", "method": {"name": "r²SCAN, from cells of slightly less and more volume with the shape and atoms relaxed, at 0 K", "program": "dft", "known_error": "In our tests of r²SCAN on three strongly magnetic metals, the net moment's fall with pressure was within 12% of the measured one in two of them, but three times too small in YFe₂, and in 29 crystals whose d ln m/d ln V was 1 or more, another meta-GGA found no magnetic order in half, and typically differed by a factor of two in the rest."}, "caution": "Some of these results are doubtful; see the notes after them.", "structure": {"cell": {"a": 3.683, "c": 26.965}, "sites": [["Y", "3a", 0, 0, 0], ["Sc", "6c", 0, 0, 0.2145], ["S", "6c", 0, 0, 0.3967]], "relaxed_in": "r²SCAN", "starting_structure": "a calculated one from the Alexandria database"}, "values": {"log_moment_slope_with_log_volume": -1.58, "hydrostatic_bulk_modulus_GPa": 82.6}, "ground_state": {"method": "r²SCAN", "program": "dft", "energy_above_hull_meV_per_atom": 38, "magnetic_order": "ferromagnetic", "kind_of_order_is_decided_in_this_method": false}, "notes_on_the_results": {"notes": ["With 2% less and more volume (steps of 0.02 in ln V), and the shape and atoms relaxed, in the same magnetic order, the pressure changes by +1.71 and −1.59 GPa, which is a bulk modulus of 82.6 GPa. Each 1% of volume changes a by 0.36% and c by 0.27%.", "The integral of the spin density's size, which is 0.18 μB per atom, changes by +3.62% when squeezed and by −2.70% when stretched, so d ln m/d ln V is −1.58. The net moment changes by +0.025 and −0.018 μB per formula unit.", "Its elastic constants didn't settle whether the structure is mechanically stable, and these results are for it with its symmetry kept.", "The remaining notes are on the crystal's structure and ground state.", "The magnetic order is undecided, since the lowest states are too close to rank with confidence. DFT often gives a metal weak moments that the real one lacks, so this one's may not be real."]}, "run_times": {"this_property": ["r²SCAN relaxation in a fixed cell, 7 runs (5 atoms, 1,024 k-points, spin-polarised): from 7 s (1 step) to 18 s (4 steps) on 16 vCPUs, summing to 90 s."]}}